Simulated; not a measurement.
{"formula": "BaCoAl4Si2", "space_group": "P4/mmm", "property": "Bader charges", "method": {"name": "r²SCAN, with Bader's analysis of the density", "program": "our DFT code", "known_error": "In our tests on over 100 crystals, our DFT code's and VASP's mean charges of an element differed by 0.01 e in the median, and by about 0.3 e at most, in perchlorates, where our DFT code's match a calculation with all the electrons."}, "notes": ["A Bader charge is not an oxidation state: in a salt it's usually smaller, and in an alloy it also counts how the atoms share the space.", "Our own script averages the atoms' charges, and gives any maximum of the density on a bond between two like atoms of a non-metal or metalloid to those atoms.", "Electrons between the atoms, as in an electride, count as an atom's unless the density has a maximum there.", "The remaining notes are on the crystal's structure and ground state.", "r²SCAN puts the magnetic metals Cr, Fe and Co too low in energy beside many of their compounds, so one that has been made can seem unstable, most of all where that element is among its competing phases."], "structure": {"cell": {"a": 4.208, "c": 8.272}, "sites": [["Ba", "1a", 0, 0, 0], ["Co", "1b", 0, 0, 0.5], ["Al", "4i", 0, 0.5, 0.3426], ["Si", "2h", 0.5, 0.5, 0.151]], "relaxed_in": "r²SCAN", "starting_structure": "a calculated one, made by putting other elements into a structure from the Materials Project or the Crystallography Open Database and relaxing it with the learned potential PET-OMat"}, "values": {"mean_charges_e": {"Ba": 1.1, "Co": -3.59, "Al": 1.53, "Si": -1.82}, "mean_basin_volumes_Å3": {"Ba": 23.4, "Co": 30.3, "Al": 9.4, "Si": 27.6}}, "ground_state": {"method": "r²SCAN", "program": "our DFT code", "energy_above_hull_meV_per_atom": 63, "magnetic_order": "none"}, "run_times": {"this_property": ["Our DFT code, r²SCAN single point with Bader charges (8 atoms, 576 k-points): 34 s on 4 vCPUs (Intel Xeon)."]}}